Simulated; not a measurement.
{"formula": "MnInTeO6", "space_group": "Pc", "property": "relaxed structure and formation energy", "method": {"name": "r²SCAN+U (U = 1.7 eV on Mn)", "program": "dft", "known_error": "On oxides and halides with a U in our tests, it missed measured formation enthalpies by 0.03 eV per atom and volumes by 1% on average. Its competing phases and elements may have used any of our builds. Put on one zero, their energies agreed within 0.13 meV per atom in nine of ten, but about one magnetic run in fifty ended in another state."}, "notes": ["The values with spin–orbit coupling rest on a further run, with no atom moved and the spins started along c. All the others leave it out.", "The hull is built from a list of measured and predicted phases of these elements, in the same method. Most of those were relaxed by a learned potential and then loosely by DFT, which in a few left the potential's cell as it was.", "The energies of the metals with a U, and of O₂, F₂ and Cl₂, each have a shift that is fitted to measured formation enthalpies.", "A label such as O1 counts that element's sites, in the structure's order.", "In our tests on oxides, the gap in r²SCAN with a U missed measured ones by 0.5 eV on average, and was about as often too wide as too narrow.", "r²SCAN+U can choose the wrong magnetic order, or give one to a crystal that really has none.", "With a U, an order of the d orbitals can distort a crystal far more than it really does."], "caution": "Some of these results are doubtful; see the notes after them.", "structure": {"cell": {"a": 4.721, "b": 4.724, "c": 10.329, "beta": 115.04}, "sites": [["Mn", "2a", 0, 0.2396, 0], ["In", "2a", 0.3366, 0.2671, 0.3326], ["Te", "2a", 0.6701, 0.2392, 0.666], ["O", "2a", 0.016, 0.4121, 0.8322], ["O", "2a", 0.3342, 0.0458, 0.5136], ["O", "2a", 0.3824, 0.4753, 0.1626], ["O", "2a", 0.6484, 0.0468, 0.8238], ["O", "2a", 0.7286, 0.4389, 0.5169], ["O", "2a", 0.9615, 0.0546, 0.1574]], "relaxed_in": "r²SCAN+U (U = 1.7 eV on Mn)", "before_relaxation": {"source": "a calculated one from the Alexandria database", "space_group": "P4_2nm", "cell": {"a": 4.845, "c": 9.355}, "sites": [["Mn", "2a", 0, 0, 0], ["In", "2a", 0, 0, 0.333], ["Te", "2a", 0, 0, 0.6661], ["O", "4c", 0.1784, 0.1784, 0.8319], ["O", "4c", 0.1919, 0.1919, 0.517], ["O", "4c", 0.2069, 0.2069, 0.1602]]}}, "values": {"formation_energy_eV_per_atom": -1.637, "energy_above_hull_meV_per_atom": 36, "band_gap_eV": 0.93, "gap_is_direct": false, "least_direct_gap_eV": 1.32, "density_g_per_cm3": 6.26, "volume_Å3_per_atom": 11.6, "magnetic_order": "antiferromagnetic", "kind_of_order_is_decided_in_this_method": false, "net_moment_μB_per_formula_unit": 0.0, "formation_energy_with_spin_orbit_eV_per_atom": -1.628, "band_gap_with_spin_orbit_eV": 0.93, "dimensions_of_bonding": 3, "is_polar": true, "nearest_neighbours_Å": {"Te–O": 1.9, "Mn–O": 1.92, "In–O": 2.1}, "neighbours": {"Mn": "6 O at 1.92 to 2.18 Å [MnO₆ octahedron, uneven bonds, angles 74 to 102°]", "In": "6 O at 2.10 to 2.17 Å [InO₆ octahedron, angles 75 to 102°]", "Te": "6 O at 1.90 to 1.98 Å [TeO₆ octahedron, angles 77 to 99°]", "O1, O2, O4, O5 and O6": "1 Mn at 1.92 to 2.08 Å, 1 Te at 1.91 to 1.98 Å and 1 In at 2.12 to 2.17 Å", "O3": "1 Te at 1.90 Å, 1 In at 2.10 Å and 1 Mn at 2.18 Å"}, "shortest_distances_of_other_pairs_Å": {"Mn–In": 3.12}, "lowest_mixture_of_other_formulas": [{"formula": "In2TeO6", "space_group": "P321", "share_of_atoms": 0.5, "formation_energy_eV_per_atom": -1.68, "structure_is_from": "the Materials Project"}, {"formula": "Mn2TeO6", "space_group": "P312", "share_of_atoms": 0.5, "formation_energy_eV_per_atom": -1.665, "structure_is_from": "our own calculations"}], "energy_above_that_mixture_meV_per_atom": 36}, "notes_on_the_results": {"notes": ["A learned potential took the relaxation's first steps, and DFT finished it. Its relaxation looked for no distortion of lower symmetry, except any that an order of spins or orbitals brings. A separate calculation of its harmonic phonons, in the same method, gave an imaginary mode. That may mean that the crystal would distort at 0 K, but in a metal or a magnet it can also be only an error of that calculation. These values are for the structure as given.", "The crystal's relaxation began in space group P4_2nm with 18 atoms in the primitive cell, and didn't keep that symmetry.", "Through its 6 O, Mn shares edges with 1 In and 1 Te, and corners with 4 In and 4 Te. Through its 6 O, In shares edges with 1 Mn and 1 Te, and corners with 4 Mn and 4 Te. Through its 6 O, Te shares edges with 1 Mn and 1 In, and corners with 4 Mn and 4 In.", "The formation energy is relative to Mn's fitted energy, tetragonal In, trigonal Te and O₂'s fitted energy.", "Another structure of this formula, one from Alexandria in space group P4_2nm, lies 7 meV per atom above the crystal.", "The magnetic order is undecided, since the lowest states are too close to rank with confidence.", "The gap depends on the order: in r²SCAN+U and on the same k-points, another state, with a net moment of 4.0 μB per formula unit, has a gap that is 0.05 eV narrower.", "Occupations of the d shells' natural orbitals, out of 1 for each spin, with U = 1.7 eV on Mn: Mn, majority 1.00, 0.99 × 2, 0.98, 0.45 and minority 0.22, 0.15, 0.08, 0.06, 0.04.", "The electrons with a U may settle in several states, and this is the lowest that a search found in this cell. The orbitals with a U have less symmetry than the starting structure, and the atoms were free to follow.", "The band gap is indirect, from the zone-boundary point k = (0, 0.5, 0) to a point near k = (0.21, 0.22, −0.63). The least direct gap lies at a point near k = (0.16, 0.47, −0.42). Here k is in the reciprocal axes of the conventional cell."]}, "run_times": {"relaxation_and_ground_state": ["The learned potential PET-OMat, first guess at the structure, which DFT may not use (18 atoms): 10 s on 4 vCPUs (AMD EPYC).", "r²SCAN+U single point, 10 runs (18 atoms, spin-polarised): from 21 s (75 k-points) to 39 s (192 k-points) on 4 vCPUs (AMD EPYC), summing to 4.6 min.", "r²SCAN+U single point, 37 runs (spin-polarised): from 12 s (18 atoms, 96 k-points, light settings) to 91 s (36 atoms, 90 k-points) on 16 vCPUs, summing to 21 min.", "r²SCAN+U search for the lowest filling of the orbitals, 3 runs (spin-polarised, light settings): from 16 s (18 atoms, 12 k-points) to 39 s (36 atoms, 6 k-points) on 4 vCPUs (AMD EPYC), summing to 72 s.", "r²SCAN+U relaxation, 6 runs (spin-polarised): from 24 s (18 atoms, 100 k-points, 8 steps) to 3.3 min (36 atoms, 90 k-points, 6 steps) on 16 vCPUs (AMD EPYC), summing to 9.1 min.", "r²SCAN+U single point with band energies, 4 runs (18 atoms, spin-polarised): from 19 s (64 k-points, bands at 20 k-points) to 85 s (180 k-points, bands at 262 k-points) on 16 vCPUs (AMD EPYC), summing to 3.4 min.", "r²SCAN+U+SOC single point with band energies (18 atoms, 64 k-points, bands at 20 k-points): 2.5 min on 16 vCPUs (AMD EPYC).", "Together these used 10 vCPU-hours."]}}